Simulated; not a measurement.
{"formula": "Cs3OF", "space_group": "P2_1/m", "property": "one free layer's structure and bands, and the energy to peel it off the crystal", "method": {"name": "r²SCAN+rVV10, with HSE06 for the gap that is marked so", "program": "dft", "known_error": "In our tests its exfoliation energies lay within the wide scatter of measurements for three crystals and 35% under the one measurement for a fourth, the gaps of 11 monolayers were on average a fifth narrower than tunnelling spectra give on a substrate (which itself narrows them), and the ionisation energies of three dichalcogenides were within 0.15 eV of the usual values on a substrate, so that with the narrow gaps their affinities came out 0.4 to 0.6 eV too large, while wide-gap BN's ionisation energy was 1.5 eV too small. Those tests were all without HSE06."}, "notes": ["Here k is in the reciprocal vectors of the layer's cell.", "The layer's values leave out spin–orbit coupling.", "The layer was relaxed with about 14 Å of vacuum between its images, keeping its symmetry, and wasn't tested for distortions or unstable vibrations. Its cell is converged to about 0.3% by its stress, with any steps made between relaxations in fixed cells.", "The space group and the ground state are the bulk crystal's, as are the sizes of the errors in the later notes, though their warnings about the method hold for the layer too.", "The remaining notes are on the crystal's structure and ground state.", "The gap in r²SCAN+rVV10 is typically 20 to 30% too narrow, by our tests."], "caution": "Some of these results are doubtful; see the notes after them.", "values": {"exfoliation_energy_meV_per_Å2": 13.2, "exfoliation_energy_meV_per_atom": 43, "layer_band_gap_eV": 0.77, "layer_gap_is_direct": false, "layer_least_direct_gap_eV": 0.89, "layer_valence_top_at": "a point near k = (0.46, 0.5)", "layer_conduction_bottom_at": "Γ", "layer_band_gap_hse06_eV": 1.21, "layer_ionisation_energy_eV": 1.48, "layer_electron_affinity_eV": 0.7, "layer_magnetic_order": "none", "layer_thickness_between_outermost_nuclei_Å": 6.42, "layer_strain_when_freed_percent": {"least": -1.5, "greatest": -1.4}, "layer_spacing_in_the_crystal_Å": 9.25, "shortest_contact_between_layers_Å": 3.91}, "structure": {"free_layer": {"layer_group_in_its_standard_setting": "p2_1/m11", "cell": {"a": 4.218, "b": 7.403, "gamma": 90.0}, "columns": ["element", "x", "y", "height_Å"], "atoms": [["Cs", 0.25, 0.9155, -3.209], ["Cs", 0.75, 0.4101, -3.152], ["Cs", 0.25, 0.2281, -0.032], ["Cs", 0.75, 0.7719, 0.032], ["Cs", 0.25, 0.5899, 3.152], ["Cs", 0.75, 0.0845, 3.209], ["O", 0.75, 0.0929, -2.06], ["O", 0.25, 0.9071, 2.06], ["F", 0.25, 0.577, -1.764], ["F", 0.75, 0.423, 1.764]], "relaxed_in": "r²SCAN+rVV10"}, "bulk_crystal": {"cell": {"a": 7.508, "b": 4.283, "c": 9.25, "beta": 90.12}, "sites": [["Cs", "2e", 0.0896, 0.25, 0.3393], ["Cs", "2e", 0.4137, 0.25, 0.6762], ["Cs", "2e", 0.7773, 0.25, 0.0039], ["O", "2e", 0.0915, 0.25, 0.7739], ["F", "2e", 0.4229, 0.25, 0.1762]], "relaxed_in": "r²SCAN+rVV10", "starting_structure": "a calculated one from the Alexandria database"}}, "ground_state": {"method": "r²SCAN+rVV10", "program": "dft", "energy_above_hull_meV_per_atom": 38, "magnetic_order": "none"}, "notes_on_the_results": {"notes": ["The free layer's ionisation energy lies outside the usual range, so it may be wrong.", "Where the edges lie is less sure than the gap, since other valleys may come close.", "In HSE06, by the DFT code, at the same positions and without spin–orbit coupling, the layer's gap is 1.21 eV, indirect by 0.12 eV. The crystal's gap in HSE06 is 2.60 eV.", "The lowest empty level lies so near the vacuum's that it may be a diffuse state, which spreads out from the layer's faces. Its depth, and so the gap and the affinity, can depend much on the functional.", "The shortest contact between the crystal's layers is Cs–Cs, which may be partly a chemical bond, unlike those in the van der Waals crystals of our tests."]}, "run_times": {"this_property": ["r²SCAN+rVV10 single point, 12 runs (10 atoms): from 6 s (54 k-points) to 19 s (40 k-points, cell with vacuum) on 4 vCPUs, summing to 1.9 min.", "r²SCAN+rVV10 relaxation in a fixed cell, 4 runs (10 atoms, 18 k-points, cell with vacuum): from 7 s (5 steps) to 12 s (6 steps) on 16 vCPUs (AMD EPYC), summing to 34 s.", "r²SCAN+rVV10 single point with band energies, 3 runs (10 atoms, 40 k-points, cell with vacuum): from 13 s (bands at 80 k-points) to 16 s (bands at 22 k-points) on 16 vCPUs, summing to 42 s.", "HSE06 single point with band energies (10 atoms, 30 k-points, bands at 2 k-points): 19 s on 32 vCPUs (AMD EPYC).", "HSE06 single point with band energies (10 atoms, 36 k-points, bands at 1 k-point): 10 s on 16 vCPUs (AMD EPYC).", "Together these used 41 vCPU-minutes."]}}